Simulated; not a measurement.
{"series": "Permittivity and gap: anatase TiO₂ with 1 M for Ti and 1 Cl for O in 8 formula units, in the lowest arrangement found, stress-free", "what_changes": "M", "about": "These values are gathered from the members' own records, and the series may have further members that aren't given here. A pair of members is compared in the methods that have both. The methods disagree on it if two put it in opposite orders, each by more than any stated margin, and it's otherwise too close to tell if one is within that margin. Signs are counted likewise. A percentage is null where the mean size is within the margin. Agreement between methods doesn't show that they're right.", "quantities": [{"quantity": "1000 over the mean static permittivity", "methods_and_checks": ["DFT in VASP at 0 K, in small ordered cells, from structures that the learned potential PET-MAD proposed. Each functional has its own relaxations. A ferroelectric cell's permittivity is that of one frozen domain. So a dopant or strain that makes it more polar can lower it here, and yet raise it at room temperature, by bringing the Curie point nearer. No such permittivity has a check against measurements. Of the checks against measurements that bear on such cells, r²SCAN+rVV10 passed 1 and missed 3, as the members' records say. It missed the check of changes with doping and alloying. A doped cell is one arrangement in one shape of cell, either of which can decide the sign of a change."], "members": [{"member": "Al", "note": "By formal charges, its ions' shifts give a polarisation in µC/cm² of 7.9 in r²SCAN+rVV10, 7.7 in PBEsol and 7.4 in the LDA. Its own record lists a doubt.", "r²SCAN+rVV10": 24.0, "PBEsol": 22.3, "LDA": 23.4}, {"member": "Ga", "note": "By formal charges, its ions' shifts give a polarisation in µC/cm² of 16.8 in r²SCAN+rVV10, 17.5 in PBEsol and 7.2 in the LDA. The anatase cell ends in another form in the LDA than in r²SCAN+rVV10 and PBEsol, so their values are for different structures, in which some distances differ by about 2.0 Å or more, even at one volume. Its own record lists a doubt.", "r²SCAN+rVV10": 45.5, "PBEsol": 44.5, "LDA": 23.7}, {"member": "In", "note": "By formal charges, its ions' shifts give a polarisation in µC/cm² of 12.1 in r²SCAN+rVV10, 18 in PBEsol and 8.8 in the LDA. The anatase cell ends in another form in PBEsol than in r²SCAN+rVV10 and the LDA, so their values are for different structures, in which some distances differ by about 1.0 Å or more, even at one volume. Its own record lists a doubt.", "r²SCAN+rVV10": 26.5, "PBEsol": 42.1, "LDA": 21.1}, {"member": "La", "note": "By formal charges, its ions' shifts give a polarisation in µC/cm² of 24.5 in r²SCAN+rVV10, 24 in PBEsol and 26.7 in the LDA. Its own record lists a doubt.", "r²SCAN+rVV10": 38.0, "PBEsol": 36.7, "LDA": 34.3}, {"member": "Sc", "note": "By formal charges, its ions' shifts give a polarisation in µC/cm² of 9.1 in r²SCAN+rVV10, 9.1 in PBEsol and 8.3 in the LDA. Its own record lists a doubt.", "r²SCAN+rVV10": 12.5, "PBEsol": 16.7, "LDA": 14.3}, {"member": "Y", "note": "By formal charges, its ions' shifts give a polarisation in µC/cm² of 7.2 in r²SCAN+rVV10, 6.6 in PBEsol and 8.6 in the LDA. Its own record lists a doubt.", "r²SCAN+rVV10": 10.8, "PBEsol": 16.3, "LDA": 17.9}], "agreement": {"margin": 0.5, "all methods": {"on_each_member's_sign": {"agree": 6, "disagree": 0}, "on_each_pair's_order": {"agree": 10, "disagree": 4, "too_close_to_tell": 1}}, "PBEsol against r²SCAN+rVV10": {"on_each_member's_sign": {"agree": 6, "disagree": 0}, "on_each_pair's_order": {"agree": 13, "disagree": 1, "too_close_to_tell": 1}, "mean_difference": 3.55, "mean_absolute_difference_as_percent_of_the_mean_size": 18.6, "mean_absolute_difference_in_changes_between_members_as_percent_of_their_mean_size": 44.4}, "LDA against r²SCAN+rVV10": {"on_each_member's_sign": {"agree": 6, "disagree": 0}, "on_each_pair's_order": {"agree": 11, "disagree": 3, "too_close_to_tell": 1}, "mean_difference": -3.77, "mean_absolute_difference_as_percent_of_the_mean_size": 25.7, "mean_absolute_difference_in_changes_between_members_as_percent_of_their_mean_size": 67.0}}}, {"quantity": "the permittivity between fields of ±1 MV/cm along the most polarisable axis", "methods_and_checks": ["DFT in VASP at 0 K, in small ordered cells, from structures that the learned potential PET-MAD proposed. Each functional has its own relaxations. Of the checks against measurements that bear on such cells, r²SCAN+rVV10 passed none and missed 1, as the members' records say. A doped cell is one arrangement in one shape of cell, either of which can decide the sign of a change."], "members": [{"member": "Al", "note": "Its own record lists a doubt.", "r²SCAN+rVV10": 56.4, "PBEsol": 61.0, "LDA": 69.4}, {"member": "Ga", "note": "The anatase cell ends in another form in the LDA than in r²SCAN+rVV10 and PBEsol, so their values are for different structures, in which some distances differ by about 2.0 Å or more, even at one volume. Its own record lists a doubt.", "r²SCAN+rVV10": 28.0, "PBEsol": 28.4, "LDA": 60.1}, {"member": "In", "note": "The anatase cell ends in another form in PBEsol than in r²SCAN+rVV10 and the LDA, so their values are for different structures, in which some distances differ by about 1.0 Å or more, even at one volume. Its own record lists a doubt.", "r²SCAN+rVV10": 52.4, "PBEsol": 33.7, "LDA": 55.6}, {"member": "La", "note": "Its own record lists a doubt.", "r²SCAN+rVV10": 33.8, "PBEsol": 35.1, "LDA": 37.2}, {"member": "Sc", "note": "The field switches it in r²SCAN+rVV10 and PBEsol. Its own record lists a doubt.", "r²SCAN+rVV10": 108.0, "PBEsol": 117.0, "LDA": 84.3}, {"member": "Y", "note": "The field switches it in PBEsol. Its own record lists a doubt.", "r²SCAN+rVV10": 81.9, "PBEsol": 96.9, "LDA": 56.3}], "agreement": {"margin": 2.5, "all methods": {"on_each_member's_sign": {"agree": 6, "disagree": 0}, "on_each_pair's_order": {"agree": 9, "disagree": 4, "too_close_to_tell": 2}}, "PBEsol against r²SCAN+rVV10": {"on_each_member's_sign": {"agree": 6, "disagree": 0}, "on_each_pair's_order": {"agree": 14, "disagree": 0, "too_close_to_tell": 1}, "mean_difference": 1.93, "mean_absolute_difference_as_percent_of_the_mean_size": 13.6, "mean_absolute_difference_in_changes_between_members_as_percent_of_their_mean_size": 36.0}, "LDA against r²SCAN+rVV10": {"on_each_member's_sign": {"agree": 6, "disagree": 0}, "on_each_pair's_order": {"agree": 10, "disagree": 4, "too_close_to_tell": 1}, "mean_difference": 0.4, "mean_absolute_difference_as_percent_of_the_mean_size": 28.0, "mean_absolute_difference_in_changes_between_members_as_percent_of_their_mean_size": 72.7}}}, {"quantity": "the gap, in eV", "methods_and_checks": ["DFT in VASP at 0 K, in small ordered cells, from structures that the learned potential PET-MAD proposed. Each functional has its own relaxations, but for the hybrids and any G₀W₀, which are on the r²SCAN+rVV10 structures. Of the checks against measurements that bear on such cells, HSE06 passed 1 and missed none, as the members' records say. A doped cell is one arrangement in one shape of cell, either of which can decide the sign of a change."], "members": [{"member": "Al", "note": "Its own record lists a doubt.", "r²SCAN+rVV10": 2.56, "PBEsol": 2.16, "LDA": 2.02, "HSE06": 3.69, "dielectric-dependent hybrid": 3.65}, {"member": "Ga", "note": "The anatase cell ends in another form in the LDA than in r²SCAN+rVV10 and PBEsol, so their values are for different structures, in which some distances differ by about 2.0 Å or more, even at one volume. Its own record lists a doubt.", "r²SCAN+rVV10": 2.9, "PBEsol": 2.53, "LDA": 2.02, "HSE06": 4.04, "dielectric-dependent hybrid": 4.12}, {"member": "In", "note": "The anatase cell ends in another form in PBEsol than in r²SCAN+rVV10 and the LDA, so their values are for different structures, in which some distances differ by about 1.0 Å or more, even at one volume. Its own record lists a doubt.", "r²SCAN+rVV10": 2.79, "PBEsol": 2.52, "LDA": 2.2, "HSE06": 3.94, "dielectric-dependent hybrid": 3.9}, {"member": "La", "note": "Its own record lists a doubt.", "r²SCAN+rVV10": 2.8, "PBEsol": 2.41, "LDA": 2.28, "HSE06": 3.94, "dielectric-dependent hybrid": 4.01}, {"member": "Sc", "note": "Its own record lists a doubt.", "r²SCAN+rVV10": 2.58, "PBEsol": 2.19, "LDA": 2.14, "HSE06": 3.74, "dielectric-dependent hybrid": 3.65}, {"member": "Y", "note": "Its own record lists a doubt.", "r²SCAN+rVV10": 2.7, "PBEsol": 2.29, "LDA": 2.28, "HSE06": 3.87, "dielectric-dependent hybrid": 3.83}], "agreement": {"margin": 0.02, "all methods": {"on_each_member's_sign": {"agree": 6, "disagree": 0}, "on_each_pair's_order": {"agree": 6, "disagree": 6, "too_close_to_tell": 3}}, "PBEsol against r²SCAN+rVV10": {"on_each_member's_sign": {"agree": 6, "disagree": 0}, "on_each_pair's_order": {"agree": 12, "disagree": 0, "too_close_to_tell": 3}, "mean_difference": -0.372, "mean_absolute_difference_as_percent_of_the_mean_size": 13.7, "mean_absolute_difference_in_changes_between_members_as_percent_of_their_mean_size": 32.2}, "LDA against r²SCAN+rVV10": {"on_each_member's_sign": {"agree": 6, "disagree": 0}, "on_each_pair's_order": {"agree": 6, "disagree": 5, "too_close_to_tell": 4}, "mean_difference": -0.565, "mean_absolute_difference_as_percent_of_the_mean_size": 20.8, "mean_absolute_difference_in_changes_between_members_as_percent_of_their_mean_size": 113.1}, "HSE06 against r²SCAN+rVV10": {"on_each_member's_sign": {"agree": 6, "disagree": 0}, "on_each_pair's_order": {"agree": 13, "disagree": 0, "too_close_to_tell": 2}, "mean_difference": 1.15, "mean_absolute_difference_as_percent_of_the_mean_size": 42.2, "mean_absolute_difference_in_changes_between_members_as_percent_of_their_mean_size": 11.0}, "dielectric-dependent hybrid against r²SCAN+rVV10": {"on_each_member's_sign": {"agree": 6, "disagree": 0}, "on_each_pair's_order": {"agree": 13, "disagree": 0, "too_close_to_tell": 2}, "mean_difference": 1.14, "mean_absolute_difference_as_percent_of_the_mean_size": 41.8, "mean_absolute_difference_in_changes_between_members_as_percent_of_their_mean_size": 46.1}}}]}